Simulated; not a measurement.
{"formula": "Si3P4", "space_group": "P-43m", "property": "Bader charges", "method": {"name": "r²SCAN, with Bader's analysis of the density", "program": "our DFT code", "known_error": "In our tests on over 100 crystals, our DFT code's and VASP's mean charges of an element differed by 0.01 e in the median, and by about 0.3 e at most, in perchlorates, where our DFT code's match a calculation with all the electrons."}, "notes": ["A Bader charge is not an oxidation state: in a salt it's usually smaller, and in an alloy it also counts how the atoms share the space.", "Our own script averages the atoms' charges, and gives any maximum of the density on a bond between two like atoms of a non-metal or metalloid to those atoms."], "values": {"mean_charges_e": {"Si": 1.99, "P": -1.49}, "mean_basin_volumes_Å3": {"Si": 9.3, "P": 25.8}}, "structure": {"cell": {"a": 5.083}, "sites": [["Si", "3c", 0, 0.5, 0.5], ["P", "4e", 0.2274, 0.2274, 0.2274]], "relaxed_in": "r²SCAN", "starting_structure": "a calculated one from the Alexandria database"}, "ground_state": {"method": "r²SCAN", "program": "our DFT code", "energy_above_hull_meV_per_atom": 31, "magnetic_order": "none"}, "notes_on_the_results": {"notes": ["The remaining notes are on the crystal's structure and ground state.", "At its size, the gap in r²SCAN is typically 20 to 40% too narrow, by our tests, and can be under half the real one."]}, "run_times": {"this_property": ["Our DFT code, r²SCAN single point with Bader charges (7 atoms, 500 k-points): 10 s on 4 vCPUs (AMD EPYC)."]}}